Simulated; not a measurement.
{"formula": "Ag2GeO2F2", "space_group": "C2/m", "property": "spin–orbit splittings at the band edges", "method": {"name": "r²SCAN with spin–orbit coupling", "program": "dft", "known_error": "In our tests on 11 semiconductors with no atom heavier than tellurium, r²SCAN's split-off energies were typically 5% under the measured ones (in Carrier and Wei, arXiv:cond-mat/0403409), while its gaps are usually too narrow, and its spin splittings have had only one test against measurement (Sakano et al., arXiv:1205.3005)."}, "notes": ["The bands, and so the gap, were made self-consistent with spin–orbit coupling, with no atom moved.", "The crystal has an inversion, which with time reversal keeps every level twofold, so no band's spins are split.", "Coordinates of k are in the reciprocal axes of the conventional cell.", "The remaining notes are on the crystal's structure and ground state.", "r²SCAN puts Cu's and Ag's filled d levels too high, so such a compound's gap is typically 0.8 to 1.5 eV too narrow, and can close."], "structure": {"cell": {"a": 10.661, "b": 2.803, "c": 6.484, "beta": 118.59}, "sites": [["Ag", "4i", 0.1542, 0, 0.6872], ["Ge", "2a", 0, 0, 0], ["O", "4i", 0.3996, 0, 0.0495], ["F", "4i", 0.1359, 0, 0.3203]], "relaxed_in": "r²SCAN", "starting_structure": "a calculated one from the Alexandria database"}, "values": {"r²SCAN_gap_without_the_coupling_eV": 1.01, "r²SCAN_gap_with_the_coupling_eV": 0.99, "valence_top_at": "near k = (0.08, 0.17, 0.37)", "conduction_bottom_at": "Γ", "valence_spin_splitting_meV": 0, "valence_spin_splitting_coefficient_α_eV_Å": 0, "conduction_spin_splitting_meV": 0, "conduction_spin_splitting_coefficient_α_eV_Å": 0}, "ground_state": {"method": "r²SCAN", "program": "dft", "energy_above_hull_meV_per_atom": 32, "magnetic_order": "none"}, "notes_on_the_results": {"notes": ["Without the coupling, neither edge is a threefold level that lies clear of the other bands, so no split-off energy is given."]}, "run_times": {"this_property": ["r²SCAN+SOC single point with band energies (7 atoms, 108 k-points, with a search for the band edges over many further k-points): 10 s on 16 vCPUs (AMD EPYC)."]}}